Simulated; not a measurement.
{"formula": "C32H26CoF6N4O6", "space_group": "P-1", "property": "Bader charges", "method": {"name": "r²SCAN+rVV10, with Bader's analysis of the density", "program": "our DFT code", "known_error": "In our tests on over 100 crystals, our DFT code's and VASP's mean charges of an element differed by 0.01 e in the median, and by about 0.3 e at most, in perchlorates, where our DFT code's match a calculation with all the electrons."}, "notes": ["Sites are numbered by element in the order of the structure's list, and are given only where an element's atoms differ by 0.05 e or more.", "A Bader charge is not an oxidation state: in a salt it's usually smaller, and in an alloy it also counts how the atoms share the space.", "Our own script averages the atoms' charges, and gives any maximum of the density on a bond between two like atoms of a non-metal or metalloid to those atoms.", "The remaining notes are on the crystal's structure and ground state.", "Without a U, the gap in r²SCAN+rVV10 of a compound with moments on an open d shell can be several times too narrow.", "r²SCAN+rVV10 can choose the wrong magnetic order, or give one to a crystal that really has none."], "caution": "The crystal's structure or ground state is in some doubt; see the notes after the results.", "values": {"mean_charges_e": {"N": -1.34, "H": 0.18, "Co": 1.42, "C": 0.34, "O": -1.27, "F": -0.68}, "charges_of_unlike_sites_e": {"N1": -1.3, "N2": -1.38, "H1": 0.08, "H2": 0.09, "H3": 0.12, "H4": 0.08, "H5": 0.08, "H6": 0.12, "H7": 0.07, "H8": 0.65, "H9": 0.17, "H10": 0.09, "H11": 0.62, "H12": 0.07, "H13": 0.06, "C1": 0.45, "C2": 1.8, "C3": 0.34, "C4": 1.68, "C5": -0.01, "C6": 1.05, "C7": -0.01, "C8": 0.01, "C9": -0.04, "C10": -0.03, "C11": -0.05, "C12": 0.35, "C13": -0.03, "C14": 0.01, "C15": 0.0, "C16": -0.01}, "mean_basin_volumes_Å3": {"N": 12.5, "H": 5.2, "Co": 9.4, "C": 9.7, "O": 16.0, "F": 15.8}}, "structure": {"cell": {"a": 5.434, "b": 11.287, "c": 12.338, "alpha": 96.41, "beta": 86.21, "gamma": 75}, "sites": [["N", "2i", 0.0475, 0.1721, 0.9634], ["N", "2i", 0.2125, 0.3303, 0.9533], ["H", "2i", -0.1831, 0.3343, 0.5573], ["H", "2i", 0.2176, 0.7819, 0.1573], ["H", "2i", -0.0115, 0.4127, 0.8294], ["H", "2i", 0.1833, 0.9398, 0.4237], ["H", "2i", 0.2749, 0.5038, 0.8328], ["H", "2i", 0.2824, 0.8663, 0.5886], ["H", "2i", 0.108, 0.2069, 0.6705], ["H", "2i", 0.22, 0.9285, 0.8153], ["H", "2i", 0.3424, 0.1969, 0.0626], ["H", "2i", 0.5156, 0.6544, 0.8741], ["H", "2i", 0.4438, 0.9572, 0.8832], ["H", "2i", 0.5746, 0.7428, 0.7024], ["H", "2i", 0.3952, 0.1045, 0.7653], ["Co", "1a", 0, 0, 0], ["C", "2i", -0.0676, 0.2411, 0.8864], ["C", "2i", -0.0677, 0.3799, 0.3501], ["C", "2i", 0.033, 0.3386, 0.8784], ["C", "2i", 0.2016, 0.9902, 0.2222], ["C", "2i", 0.0144, 0.2903, 0.526], ["C", "2i", 0.2138, 0.2282, 1.0027], ["C", "2i", 0.1042, 0.3051, 0.4213], ["C", "2i", 0.3717, 0.502, 0.9065], ["C", "2i", 0.3777, 0.9043, 0.3841], ["C", "2i", 0.179, 0.2195, 0.5897], ["C", "2i", 0.417, 0.9263, 0.2806], ["C", "2i", 0.359, 0.4152, 0.977], ["C", "2i", 0.4786, 0.8213, 0.5557], ["C", "2i", 0.511, 0.5869, 0.9294], ["C", "2i", 0.5636, 0.8354, 0.4494], ["C", "2i", 0.3567, 0.2478, 0.3798], ["O", "2i", 0.0204, 0.975, 0.73], ["O", "2i", 0.2579, 1.0007, 0.1214], ["O", "2i", 0.3127, 0.9114, 0.8823], ["F", "2i", -0.1338, 0.3087, 0.2671], ["F", "2i", 0.2863, 0.5475, 0.5958], ["F", "2i", 0.0498, 0.4554, 0.3003]], "relaxed_in": "r²SCAN+rVV10", "starting_structure": "a measured one from the Crystallography Open Database"}, "ground_state": {"method": "r²SCAN+rVV10", "program": "our DFT code", "energy_above_hull_meV_per_atom": 266, "magnetic_order": "ferromagnetic", "kind_of_order_is_decided_in_this_method": false}, "notes_on_the_results": {"notes": ["The basins leave out 3% of the cell, where the density is under 0.001 electrons per bohr³.", "The remaining notes are on the crystal's structure and ground state.", "The crystal's relaxation moved far from the starting structure.", "Its volume ends 12% smaller and its cell's c ends 6% shorter than in the measured structure from which it began. The calculation leaves out thermal and zero-point expansion.", "The magnetic order is undecided, since the lowest states are too close to rank with confidence.", "The gap depends on the order: in r²SCAN+rVV10 and on the same k-points, another state, with opposed spins and no net moment, has a gap that is 0.06 eV wider."]}, "run_times": {"this_property": ["Our DFT code, r²SCAN+rVV10 single point with Bader charges (75 atoms, 72 k-points, spin-polarised): 3.9 min on 16 vCPUs (AMD EPYC)."]}}